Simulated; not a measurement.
{"material": "amorphous Al₀.₉Sc₀.₁O₁.₅ on 4H-SiC", "family": "amorphous insulators on GaN and silicon carbide", "design": {"channel": "4H-SiC", "host": "Al", "guest": "Sc", "share": 0.1, "nitrogen": 0}, "what": "band alignment of amorphous Al₀.₉Sc₀.₁O₁.₅ on 4H-SiC(0001)", "method": "The line-up is the mean of 10 stacks in r²SCAN, and the insulator's edges are the median of 6 vibrating cells in dielectric-dependent PBE0. All were quenched with the learned potential PET-MAD. The channel's edges are HSE06's, with spin–orbit coupling. The code is our DFT code, but for the channel's lattice and spin–orbit shift and the permittivity, which are VASP's. The interfaces are abrupt, with no interlayer. A stack has a gap if r²SCAN gives it over 0.3 eV at its one k-point. The others are averaged in, and the barriers are unsound if they are the majority. VASP is version 6.6.1, in our patched build r9 for the channel, and our patched build r10 for the permittivity. Stacks and cells of the glass are tested by their structures, with limits of our own, and those that fail are left out of the means. A stack fails if no chain of bonds leads through its insulator, if it holds a molecule of N₂, or if it partly crystallised. A cell of the glass fails for either of the last two reasons, and also counts as partly crystallised if neighbouring cations' bond-order vectors q₆ overlap by over 0.5 on average. One with a bond between two anions is also run in r²SCAN on 2×2×2 k-points, and fails unless it has a gap of at least 0.5 eV there. Any that fail several tests are counted under only one. The method's own check against measurements was made without these tests. PET-MAD gives forces in two ways, as the gradient of its energy and by a quicker direct prediction, which needn't agree with it. The glass alone was quenched with the gradient. The stacks, and the glasses in the method's own check against measurements, were quenched with the direct forces. On average, the middles of the stacks' films are 86% as dense as the glass. The optical permittivity is from r²SCAN in VASP.", "check_against_measurements": {"summary": "Barriers for holes were compared with 18 photoemission values from three groups, mostly of simple oxides on GaN. A change of insulator within one group's values was 0.63 eV off, against 1.03 eV for predicting no change, but among the metal oxides alone it was hardly better than predicting no change. Barriers for electrons failed the same check (1.6 eV off, no better than no change), and oxynitrides, the interface's own dipole and the other properties are unchecked.", "properties": {"barrier for holes": {"bar": "missed, with an error in a change of 0.63 eV, where 0.5 was allowed and predicting no change gives 1.03", "least_change_taken_as_resolved": "0.65 eV"}}, "failed": {"barrier for electrons": "an error in a change of 1.63 eV, against a bar of 0.50 and 1.60 for predicting no change"}}, "known_limit": "Against 12 measured cases on GaN and SiC, ten of this method's conduction edges were within about 0.8 eV, as often high as low. MgO's was about 3 eV too low, and that of an oxide of Al and Ti 1.5 eV too high. So a change in the barrier for electrons between insulators was no better than predicting none.", "caveats": ["By our own rule, a cell is partly crystallised if its cations' strongest Bragg peak is over half a perfect crystal's. Glassy ones have 0.15 to 0.4 of it, and some lie between.", "The hybrid's gaps of these glasses can miss those of real films by about 2 eV either way. Silica's is 9.9 eV against a measured 8.9 (Afanas'ev and Stesmans, 2000), and MgO's barriers on GaN are 2.3 eV for holes and 0.1 for electrons, against a measured 1.2 and 2.8 (Supardan and colleagues, 2019)."], "against_photoemission": "This very pair wasn't compared. In the check's Al₂O₃ on 4H-SiC, the insulator's conduction edge over the channel's valence edge is 0.82 eV below one group's measured value, and the barrier for holes is 0.71 eV above one group's measured value. This design may miss by another amount.", "percent_of_stacks_with_a_gap": 100.0, "channel_gap_ev": 3.137, "values": {"electron_barrier_ev": 1.259, "hole_barrier_ev": 2.663, "insulator_gap_ev": 7.059, "density_g_cm3": 3.151, "optical_permittivity": 2.894}, "standard_errors_of_sampling": {"electron_barrier_ev": 0.1, "hole_barrier_ev": 0.111, "insulator_gap_ev": 0.054, "density_g_cm3": 0.034, "optical_permittivity": 0.023}, "tests_of_the_structures": {"stacks": {"calculated": 10, "passed": 10}, "cells_of_the_glass": {"calculated": 6, "passed": 6}}, "definitions": "The barrier for holes is the channel's valence edge less the insulator's, and that for electrons is the insulator's conduction edge less the channel's. By our own rule, the glass's valence edge passes over one filled level for every 20 anions, which in oxides usually puts it 0.2 to 0.7 eV under the highest, and with nitrogen can put it further. Its conduction edge passes over up to as many empty levels that are spread over fewer than ten atoms.", "run_times": ["r²SCAN and HSE06 on the channel's crystal in our DFT code (8 atoms): 8 s on 16 vCPUs (Intel Xeon).", "melt and quench of the insulator on the channel with PET-MAD, 10 runs (295 atoms): 708 to 4,097 s each on 16 vCPUs (AMD EPYC, Intel Xeon).", "r²SCAN relaxation of the stack in our DFT code, 10 runs (391 atoms): 145 to 469 s each on 16 vCPUs (AMD EPYC, Intel Xeon).", "melt, quench and vibrations of the glass with PET-MAD, on its energy's gradient, 6 runs (125 atoms): 2,994 to 4,761 s each on 4 vCPUs (AMD EPYC, Intel Xeon).", "r²SCAN relaxation of the glass in our DFT code, 6 runs (125 atoms): 98 to 219 s each on 16 vCPUs (AMD EPYC).", "levels of the glass in our DFT code, once with HSE06 and twice with dielectric-dependent PBE0, 6 runs (125 atoms): 138 to 210 s each on 16 vCPUs (AMD EPYC)."]}